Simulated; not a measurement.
{"formula": "ScRhSi2", "space_group": "Pnma", "property": "Seebeck coefficient against doping and temperature", "of": {"carriers": "holes"}, "method": {"name": "Boltzmann equation at a constant relaxation time, on HSE06's bands with spin–orbit coupling, as our own script fitted them to its levels and r²SCAN's", "program": "The DFT code and BoltzTraP2 26.3.1", "known_error": "In our tests on five undoped semimetals at 300 K, it had the wrong sign in two, and missed the measured coefficients by 8 to 79 μV/K, while it gave another, Fe₂VAl, a false gap of about 1 eV. In later tests with the DFT code on ScAs and WSi₂, whose bands overlap by over 1 eV, it had the right signs, and missed their small coefficients by up to 7 μV/K. Our only test on a doped crystal whose bands overlap by over 0.1 eV in r²SCAN was Cu₃SbSe₄, which is really a semiconductor, and there it missed measured coefficients by up to 370 μV/K. Our checks add no k-points between the lines that a note describes, so a value can occasionally be off by several times what they show, above all where many bands cross near an edge, as in a supercell."}, "notes": ["Each mass is that of one parabolic band with as many holes and the same conductivity or Seebeck coefficient. Those are of the holes alone, and count the undoped crystal's own among them.", "The values without an axis are for grains of all orientations side by side.", "While one sign of carrier conducts, the coefficient depends on how the relaxation time changes with energy, and not on its length. The second set of values has scattering in proportion to the density of states, which in doped crystals missed measurements by more, nearly always falling short, and sometimes had the wrong sign. Among undoped semimetals it had the measured sign in CoSi, NbP, NbAs, TaAs and ScAs, but on r²SCAN's bands not in Fe₂VAl.", "Doping only moves the Fermi level in the static crystal's bands, which is crude at 10²¹ per cm³. Phonon drag and polarons are left out, and whether the crystal can be so doped or so heated isn't calculated."], "caution": "Some of these results are doubtful; see the notes after them.", "structure": {"cell": {"a": 6.308, "b": 4.025, "c": 9.52}, "sites": [["Sc", "4c", 0.239, 0.25, 0.3179], ["Rh", "4c", 0.0838, 0.25, 0.5991], ["Si", "4c", 0.2324, 0.25, 0.0284], ["Si", "4c", 0.4556, 0.25, 0.6579]], "relaxed_in": "r²SCAN", "starting_structure": "a measured one from the Crystallography Open Database"}, "values": {"net_doping_per_cm3": [1e+18, 1e+19, 1e+20, 1e+21], "seebeck_coefficient_microvolt_per_K": {"300 K": [2, 1, 1, 2], "600 K": [4, 4, 4, 6], "900 K": [7, 7, 7, 10]}, "seebeck_coefficient_with_scattering_by_density_of_states_microvolt_per_K": {"300 K": [-4, -4, -2, 16], "600 K": [4, 4, 5, 14], "900 K": [8, 8, 8, 8]}, "seebeck_coefficient_by_axis_microvolt_per_K": {"a": {"300 K": [-7, -7, -9, -13], "600 K": [-10, -10, -12, -14], "900 K": [-7, -8, -8, -10]}, "b": {"300 K": [5, 5, 5, 7], "600 K": [10, 10, 10, 13], "900 K": [13, 13, 13, 17]}, "c": {"300 K": [3, 3, 3, 0], "600 K": [4, 4, 4, 3], "900 K": [3, 3, 4, 8]}}, "conductivity_over_relaxation_time_1e18_per_ohm_m_s": {"300 K": [130, 130, 130, 130], "600 K": [130, 130, 130, 130], "900 K": [130, 130, 130, 140]}, "conductivity_over_relaxation_time_by_axis_1e18_per_ohm_m_s": {"a": {"300 K": [110, 110, 110, 86], "600 K": [100, 100, 100, 89], "900 K": [99, 99, 99, 92]}, "b": {"300 K": [260, 260, 260, 280], "600 K": [260, 260, 260, 280], "900 K": [260, 260, 260, 290]}, "c": {"300 K": [32, 32, 32, 33], "600 K": [32, 32, 32, 33], "900 K": [32, 32, 32, 33]}}, "undoped_seebeck_coefficient_microvolt_per_K": {"300 K": 2, "600 K": 4, "900 K": 7}, "undoped_seebeck_coefficient_with_scattering_by_density_of_states_microvolt_per_K": {"300 K": -4, "600 K": 4, "900 K": 8}, "undoped_seebeck_coefficient_by_axis_microvolt_per_K": {"a": {"300 K": -7, "600 K": -10, "900 K": -7}, "b": {"300 K": 5, "600 K": 10, "900 K": 13}, "c": {"300 K": 3, "600 K": 4, "900 K": 3}}, "undoped_conductivity_over_relaxation_time_1e18_per_ohm_m_s": {"300 K": 130, "600 K": 130, "900 K": 130}, "undoped_conductivity_over_relaxation_time_by_axis_1e18_per_ohm_m_s": {"a": {"300 K": 110, "600 K": 100, "900 K": 99}, "b": {"300 K": 260, "600 K": 260, "900 K": 260}, "c": {"300 K": 32, "600 K": 32, "900 K": 32}}, "undoped_carriers_of_each_sign_per_cm3": {"300 K": 6.9e+20, "600 K": 7.2e+20, "900 K": 7.9e+20}, "fermi_level_below_the_valence_band_top_eV": {"300 K": [0.27, 0.27, 0.28, 0.38], "600 K": [0.27, 0.27, 0.28, 0.38], "900 K": [0.27, 0.27, 0.28, 0.38]}, "conductivity_mass_in_electron_masses": {"300 K": [0.27, 0.27, 0.27, 0.33], "600 K": [0.29, 0.29, 0.29, 0.34], "900 K": [0.31, 0.31, 0.32, 0.37]}, "seebeck_mass_in_electron_masses": {"300 K": [0.79, 0.78, 0.77, 0.78], "600 K": [0.83, 0.83, 0.82, 0.77], "900 K": [0.83, 0.83, 0.82, 0.77]}, "highest_power_factor_over_relaxation_time_1e10_W_per_m_K2_s": {"300 K": null, "600 K": 0.5, "900 K": 1.5}, "doping_at_that_power_factor_per_cm3": {"300 K": null, "600 K": 1e+21, "900 K": 1e+21}, "seebeck_coefficient_at_that_power_factor_microvolt_per_K": {"300 K": null, "600 K": 6, "900 K": 10}, "overlap_of_these_bands_eV": 0.56}, "ground_state": {"method": "r²SCAN", "program": "dft", "energy_above_hull_meV_per_atom": 0, "magnetic_order": "none"}, "notes_on_the_results": {"notes": ["The bands are r²SCAN's, corrected by a fit to HSE06's own levels at 51 k-points. Near the edges the fit misses a point that is left out of it by about 16 meV, on average.", "The bands have an overlap of 0.56 eV. A narrow gap or an overlap can change much with the method, and these results with it. HSE06 was made self-consistent on a thin k-mesh, which can widen a narrow gap by about 0.05 eV.", "Within 0.3 eV of their top, the valence bands have maxima at a point near k = (0, 0.12, 0.44) (2 valleys) and at a point near k = (0, 0.19, 0) (2 valleys, 0.06 eV lower). Here k is in the reciprocal axes of the conventional cell. Valleys with a barrier of under 15 meV between them count as one. Where two bands cross, the interpolation can make the crossing look like a valley.", "The sums count the calculated bands' states within 1.2 eV of the band edges, with BoltzTraP2's limit on the Fermi function's argument (fd._FD_XMAX) set to 60. For the second set, our script finds the mean squared velocity at each energy in bins of 0.005 meV, on up to eight randomly shifted k-meshes.", "BoltzTraP2 interpolated the bands from 1,425 k-points that symmetry leaves distinct, and misses further points near the edges by about 5 meV. The crystal's lattice planes lie up to 9.5 Å apart, so each k-point near a band edge was put on a line of 12 across the zone, at right angles to those planes. As a check, the sums were repeated with lines of half as many, and with a Fourier series that is smoother from one line to the next, and on a coarser mesh of the interpolated bands, each time with other random shifts. That changes the given tables of Seebeck coefficients and conductivities by 2% or less, with a coefficient's size taken as at least 86 μV/K and at most 500. Any that it changes by over 5%, or doesn't give, is null, as is an axis's coefficient wherever its conductivity is. So is any mass or power factor that rests on one, or itself changes by over 10%, or whose best doping isn't settled.", "If the real crystal has a gap, even HSE06 may leave it too narrow or closed, since the structure was relaxed without one, which can move the bonds that set it.", "The undoped crystal's own electrons and holes change the coefficient by 10 μV/K or more up to 10²¹ per cm³ at 300 K, up to 10²¹ at 600 K and up to 10²¹ at 900 K, and the second set's often at heavier doping and lower temperature too. Those values hang on the overlap, and on giving electrons and holes the same relaxation time.", "The undoped values hang on the overlap, and the coefficient above all on the assumption that electrons and holes have the same relaxation time. At 300 K the two sets disagree even in its sign, so the bands alone don't settle it.", "The highest power factor is sought among the dopings of 10¹⁷ to 10²¹ per cm³ that give the coefficient the carriers' own sign, and leave the Fermi level within 0.5 eV of the overlap. At 600 and 900 K it is still rising at one of those limits. At 600 and 900 K its coefficient is under 100 μV/K in size, so the carriers' own conduction of heat would leave a poor thermoelectric."]}, "run_times": {"this_property": ["r²SCAN+SOC single point with band energies, 21 runs (16 atoms, 210 k-points): from 22 s (bands at 4 k-points) to 4.1 min (bands at 94 k-points) on 16 vCPUs, summing to 24 min.", "Gaussian-process model of a hybrid's correction to the bands, 4 runs: 2 to 4 s each on 4 vCPUs (AMD EPYC), summing to 11 s.", "HSE06+SOC single point with band energies, 3 runs (16 atoms, 16 k-points, light settings): from 2.2 min (bands at 12 k-points) to 3.1 min (bands at 18 k-points) on 16 vCPUs (AMD EPYC), summing to 7.7 min.", "BoltzTraP2, band interpolation and Boltzmann transport, 4 runs (16 atoms, 13 bands): from 28 s to 88 s (both of those: 1,425 irreducible k-points) on 4 vCPUs (Intel Xeon), summing to 3.9 min.", "BoltzTraP2, band interpolation and search for valleys (16 atoms, 13 bands, 682 irreducible k-points): 19 s on 4 vCPUs (Intel Xeon).", "Together these used 8.9 vCPU-hours."]}}